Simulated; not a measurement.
{"formula": "K3RhCl6", "space_group": "P2_1/c", "property": "Bader charges", "method": {"name": "r²SCAN+rVV10, with Bader's analysis of the density", "program": "our DFT code", "known_error": "In our tests on over 100 crystals, our DFT code's and VASP's mean charges of an element differed by 0.01 e in the median, and by about 0.3 e at most, in perchlorates, where our DFT code's match a calculation with all the electrons."}, "notes": ["A Bader charge is not an oxidation state: in a salt it's usually smaller, and in an alloy it also counts how the atoms share the space.", "Our own script averages the atoms' charges, and gives any maximum of the density on a bond between two like atoms of a non-metal or metalloid to those atoms.", "The remaining notes are on the crystal's structure and ground state.", "In our tests on compounds of Rh, Ir, Pd, Pt or Au with oxygen or a halogen, the gap in r²SCAN+rVV10 was typically 30 to 50% narrower than HSE06's, which may itself be too wide."], "structure": {"cell": {"a": 12.427, "b": 7.39, "c": 11.743, "beta": 108.12}, "sites": [["K", "4e", 0.0984, 0.0431, 0.3588], ["K", "4e", 0.3168, 0.5696, 0.2648], ["K", "4e", 0.3181, 0.0678, 0.1146], ["Rh", "2a", 0, 0, 0], ["Rh", "2d", 0.5, 0, 0.5], ["Cl", "4e", 0.0928, 0.2391, 0.603], ["Cl", "4e", 0.1188, 0.0024, 0.8786], ["Cl", "4e", 0.1239, 0.6899, 0.641], ["Cl", "4e", 0.3511, 0.6943, 0.0055], ["Cl", "4e", 0.3586, 0.2065, 0.3965], ["Cl", "4e", 0.4999, 0.131, 0.6827]], "relaxed_in": "r²SCAN+rVV10", "starting_structure": "a calculated one from the Materials Project"}, "values": {"mean_charges_e": {"K": 0.86, "Rh": 1.03, "Cl": -0.6}, "mean_basin_volumes_Å3": {"K": 20.7, "Rh": 13.3, "Cl": 29.8}}, "ground_state": {"method": "r²SCAN+rVV10", "program": "our DFT code", "energy_above_hull_meV_per_atom": 0, "magnetic_order": "none"}, "run_times": {"this_property": ["Our DFT code, r²SCAN+rVV10 single point with Bader charges (40 atoms, 36 k-points): 34 s on 16 vCPUs (AMD EPYC)."]}}